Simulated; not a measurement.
{"formula": "MgAu4", "space_group": "Imma", "property": "electric field gradients and quadrupole couplings", "method": {"name": "r²SCAN", "program": "dft", "known_error": "These runs use's own PAW data, which differ from the ground state's."}, "notes": ["The gradients are for atoms at rest. Vzz is the tensor's principal value of largest size. A coupling is the size of eQVzz/h, for the isotope's tabulated quadrupole moment Q (Stone, IAEA, INDC(NDS)-0833, 2021). A site's number counts its element's sites in the structure's order.", "Spin–orbit coupling is left out, which can move the gradients at and beside Au. In our tests it moved some heavy elements' by next to nothing, and Bi's in Bi₂Se₃ by over half.", "The remaining notes are on the crystal's structure and ground state.", "Another structure of this formula, one from Alexandria in space group I4/m, lies 26 meV per atom below the crystal."], "caution": "Some of these results are doubtful; see the notes after them.", "values": {"sites": {"Mg": {"Vzz_1e21_V_per_m2": 0.88, "asymmetry": 0.05, "isotope": "25Mg", "quadrupole_coupling_size_MHz": 4.22, "highest_NQR_line_MHz": 1.27}, "Au1": {"Vzz_1e21_V_per_m2": -11.6, "asymmetry": 0.01, "Vzz_axis": "at 36° to its shortest bond (to Au)", "isotope": "197Au", "quadrupole_coupling_size_MHz": 153, "highest_NQR_line_MHz": 76.4}, "Au2": {"Vzz_1e21_V_per_m2": -11.7, "asymmetry": 0.07, "Vzz_axis": "along a", "isotope": "197Au", "quadrupole_coupling_size_MHz": 155, "highest_NQR_line_MHz": 77.6}, "Au3": {"Vzz_1e21_V_per_m2": -4.88, "asymmetry": 0.51, "Vzz_axis": "at 53° to its shortest bond (to Au)", "isotope": "197Au", "quadrupole_coupling_size_MHz": 64.6, "highest_NQR_line_MHz": 33.7}}}, "structure": {"cell": {"a": 4.185, "b": 5.689, "c": 14.899}, "sites": [["Mg", "4e", 0, 0.25, 0.3918], ["Au", "4a", 0, 0, 0], ["Au", "4e", 0, 0.25, 0.5926], ["Au", "8h", 0, 0.002, 0.8106]], "relaxed_in": "r²SCAN", "starting_structure": "a calculated one from the Alexandria database"}, "ground_state": {"method": "r²SCAN", "program": "dft", "energy_above_hull_meV_per_atom": 30, "magnetic_order": "none"}, "notes_on_the_results": {"notes": ["At Au3, a coarser mesh of k-points changes the gradient by 6%.", "By Löwdin's projections in the DFT code, Au1's d orbitals hold 9.78 electrons, and dxy + dx²−y² − (dxz + dyz)/2 − dz² is +0.02, with z along the axis of Vzz; Au2's d orbitals hold 9.79 electrons, and dxy + dx²−y² − (dxz + dyz)/2 − dz² is +0.02, with z along the axis of Vzz; Au3's d orbitals hold 9.78 electrons, and dxy + dx²−y² − (dxz + dyz)/2 − dz² is 0.00, with z along the axis of Vzz. These counts move charge from anions to cations, so they compare only between sites with like neighbours, and to about 0.03 electron. A positive imbalance makes Vzz more positive, but uneven p orbitals, which aren't counted, often outweigh it.", "The gradient at Au1, Au2 and Au3 is less sure than the known error says. Those of linear gold(I) were 11 to 38% too small, and those of square-planar gold(III) up to 1.9 mm/s off, most of all where the measured one is near zero.", "At Mg, a coarser mesh of k-points may change the gradient by up to a quarter, or by 0.04 × 10²¹ V/m² where it is small."]}, "run_times": {"this_property": ["r²SCAN single point with electric field gradients (10 atoms, 2,560 k-points): 23 s on 16 vCPUs (Intel Xeon).", "r²SCAN single point with electric field gradients on a coarser k-mesh as a check (10 atoms, 1,125 k-points): 2.6 min on 4 vCPUs (Intel Xeon).", "r²SCAN single point (10 atoms, 480 k-points): 64 s on 4 vCPUs (Intel Xeon).", "Together these used 21 vCPU-minutes."]}}